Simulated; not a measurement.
{"step": "Ru(cymene)(tmm)* → Ru(cymene)* + tmm*", "covered_by": "CO*, 12 in the cell, or 7.5 a nm²", "abbreviations": {"tmm": "trimethylenemethane, C4H6", "cymene": "p-cymene, C10H14"}, "face": "Ru(0001)", "about": "Part of a network of reactions for the thermal atomic layer deposition of Ru on itself. The slab was cut from the crystal at rev-vdW-DF2's lattice (a = 2.711, c = 4.276 Å), and is 6.4 Å thick, with its lowest 50% of atoms held. In rev-vdW-DF2's tests of this slab with Cl, CO and an adatom, a finer k-mesh than the energies' moved an energy of adsorption by up to 0.01 eV (0.5%), a wider cell (where the site was the same) by 0.01 eV (0.6%), and more held layers by 0.07 eV (3.3%), where the percentages are of those energies' mean size.", "method": "Plane-wave PAW DFT in our DFT code. rev-vdW-DF2 made the structures and vibrations, from starts that learned potentials proposed, and r²SCAN+rVV10, optB88-vdW and RPBE are single points on those structures. optB88-vdW is close kin to rev-vdW-DF2, so their agreement shows little. RPBE has no dispersion, so it binds large fragments too weakly, to the slab and to each other. A star marks what is adsorbed. Energies are electronic, with no zero-point energy unless they say so. PET-MAD ran with D3 dispersion. The slab is Ru100, with its lowest 50 atoms held, in a cell of 1.59 nm² by 27.5 Å, with a dipole correction. Its k-mesh is 2×2 shifted for structures and 3×3 shifted for energies, which are extrapolated from a Gaussian smearing of 0.2 eV. Each energy had a search for lower electronic states. rev-vdW-DF2's also tested for a magnet, and the other methods have spin only where it found one. In a bond or a structure the slab's atoms are marked (s) and the layer's (l), and z is from the slab's highest atom under the layer alone. Atoms count as bonded within 1.22 times the sum of their covalent radii plus 0.1 Å, and hollows of different stacking aren't told apart. Wavenumbers are with the slab held still, so by the reduced mass the stretch of a bond to one of its atoms is too low, by up to about half where that atom is much the lighter. The layer is held still too, so the stretch of a heavy atom's bond to one of its light atoms can be several times too low. The layer's copies are spectators, and whatever the equation names is added to them. Every structure has that same count, which stay whole on the slab but are arranged anew, and its energy is taken against the layer alone, as its own search arranged it, which needn't be the lowest way. What is added can squeeze the spectators into the rest of a small cell, which can cost more than on a wide face at this coverage. Only a metal atom that is added, bare or in a complex, may bond to spectators, and not if one of its ligands is their like. Any other bond to one counts as another species, and so as another step. Whether such a layer would form, or last at a process's temperature, isn't tested here. Each reactant and product is at its lowest found, in a cell of its own with the whole layer. But Ru(cymene)(tmm)* was sought by landing the free molecule, so a lower form may lie behind a barrier. A path may pass through such a form, and the values still count from the given one.", "the_layer_alone_in_rev-vdW-DF2": {"copies_by_their_bonds": {"C to 1 Ru": 9, "C to 3 Ru": 3}}, "search": "The learned potential PET-MAD began 64 scans, tried tops in 64 further arrangements of the spectators, and refined the lowest. DFT tried 2 of its lowest paths, and a lower one may exist. Moves between sites, of the spectators too, are taken to be faster than the step.", "known_errors": ["Against 15 barriers of small molecules on Ru, Rh, Ir and NiAl, derived from measurements (three are those of functionals that match molecular beams, one of them RPBE), the mean absolute error was 0.41 eV (46% of the mean size) in rev-vdW-DF2, 0.50 (55%) in r²SCAN+rVV10, 0.35 (39%) in optB88-vdW and 0.16 (18%) in RPBE. On average rev-vdW-DF2 put the 7 from the gas 0.56 eV (77%) too low, the 5 splittings on the surface 0.29 eV (31%) too low and the 3 recombinations 0.28 eV (22%) too high. In rev-vdW-DF2, 29 differences between them of over 0.2 eV (0.87 on average) were 58% off, and 86% had the right sign. So rev-vdW-DF2 missed our pass mark (0.2 eV and 25%, with differences under 50% off and 85% right in sign). RPBE met it. Trends between faces are barely tested. No measured case had a halogen, a precursor or a large ligand, or was on Mo or a silicide.", "In all 26 whole reactions that were checked against tabulated enthalpies (of metal halides, carbonyls and RuO₄), all four methods put the way from the gaseous precursor to the film too far uphill, by a mean 1.6 to 1.9 eV a molecule (47% to 57% of the mean size). Their spread doesn't show this error, and how it's shared among the steps is unknown.", "That check is of clean faces. Among spectators only two values were checked, water's binding among O on Ru and CO's barrier to burning among O on Rh (with 0.44 of a layer, against the measured 0.5), and the mean absolute error was 0.18 eV (20% of the mean size) in rev-vdW-DF2, 0.33 (37%) in r²SCAN+rVV10, 0.18 (21%) in optB88-vdW and 0.27 (30%) in RPBE. These are too few for a pass.", "A lower arrangement may exist. A fragment that is no step's reactant has seldom had such a start.", "Of 161 random states and tops on covered faces, a search twice as long from another seed found one lower by over 0.1 eV for 29 (18%), by 1.12 eV at most, and only a higher one for 25. It found one for 1 of the 2 that had none.", "In 14 random cases with no spin in the narrower cells, VASP's r²SCAN+rVV10 gave the saddles' heights over their two ends within 0.008 eV of this program's on average (1.0% of their mean size), and 0.04 eV at worst."], "outcome": "On the lowest proposed path DFT couldn't converge this step's saddle, so the barrier is only an estimate, which may be too high or too low. The top is no stationary point: DFT relaxed it with its reacting coordinates held where PET-MAD's path was highest, and with springs on any other bond within the adsorbate that was about to part. Its distances from the slab were held too, as a first relaxation slid away from that point or was otherwise unsound. ", "in_rev-vdW-DF2": {"apart": {"Ru(cymene)(tmm)*": "C to 1 Ru (×2)"}, "at_the_top": {"bonds_to_the_slab_Å": {"Ru1–Ru(s)": [3.0], "C2–Ru(s)": [2.21, 2.29], "H3–Ru(s)": [1.93], "C5–Ru(s)": [2.1], "C6–Ru(s)": [2.32], "C9–Ru(s)": [2.19, 2.35], "H11–Ru(s)": [1.87]}, "own_bonds_Å": {"Ru1–C2": 2.34, "Ru1–H3": 1.85, "C2–H3": 1.22, "Ru1–C5": 2.43, "C2–C5": 1.49, "C5–C6": 1.44, "Ru1–C9": 2.28, "C5–C9": 1.48, "Ru1–H11": 1.86, "C9–H11": 1.27, "Ru1–C16": 2.33, "C12–C16": 1.49, "Ru1–C17": 2.24, "C16–C17": 1.42, "Ru1–C19": 2.23, "C17–C19": 1.43, "Ru1–C21": 2.28, "C19–C21": 1.42, "C21–C22": 1.51, "C22–C24": 1.54, "C22–C28": 1.53, "Ru1–C32": 2.2, "C21–C32": 1.43, "Ru1–C34": 2.24, "C16–C34": 1.42, "C32–C34": 1.42}, "bader_charge_e": 0.35, "bader_charges_e": {"Ru1": 0.58, "C2": -0.33, "C5": -0.09, "C6": -0.17, "C9": -0.37, "C12": 0.02, "C16": -0.03, "C17": -0.09, "C19": -0.07, "C21": -0.05, "C22": 0.08, "C24": 0.03, "C28": 0.02, "C32": -0.1, "C34": -0.07}, "work_function_eV": {"the_layer_alone": 6.45, "with_it": 4.78}, "wavenumbers_cm-1": "19 46 56 68 82 86 115 131 150 171 183 190 205 219 223 249 269 280 303 318 339 352 367 384 388 408 424 434 473 499 545 587 605 644 682 692 739 793 796 814 866 871 894 911 924 943 945 952 954 977 991 1001 1013 1026 1044 1058 1070 1101 1127 1149 1167 1189 1202 1225 1267 1276 1280 1309 1317 1325 1349 1354 1362 1373 1376 1403 1416 1433 1436 1439 1441 1454 1455 1463 1481 1514 1695 2892 2932 2945 2948 2979 2993 3011 3016 3018 3025 3027 3031 3072 3093 3097 3104 3109 3118", "to_the_nearest_spectators_Å": ["H4–O(l) 2.31", "H33–O(l) 2.32", "H13–O(l) 2.33"]}}, "notes": ["The clean face's top is no saddle.", "The two faces' tops are bound in unlike ways, so their difference includes a change of path.", "In RPBE the reactant lies above the free molecule at this structure, so barriers and rates from that state mean little there."], "doubts": ["The barrier to getting through the layer from the gas has no estimate here, and may be what limits this step."], "run_times": ["a search for a fragment's layers with the learned potential PET-MAD (162 atoms): 6,387 s on 16 vCPUs (Intel Xeon).", "anneals by molecular dynamics, and relaxations with a learned potential, and not DFT (124 atoms): 108 s on one shared H100.", "relaxations with a learned potential, and not DFT (124 atoms): 2 s on one shared H100.", "rev-vdW-DF2 relaxation of a slab in our DFT code, 4 runs (124 atoms): 232 to 694 s each on 16 vCPUs (AMD EPYC).", "rev-vdW-DF2 single point on a slab in our DFT code, with a search for lower electronic states, 3 runs (124 atoms): 91 to 3,045 s each on 16 vCPUs (AMD EPYC, Intel Xeon).", "a search for a fragment's poses with the learned potential PET-MAD (135 atoms): 1,266 s on 16 vCPUs (AMD EPYC).", "a search for a step's saddles with the learned potential PET-MAD, 2 runs (135 to 159 atoms): 5,371 to 7,421 s each on 16 vCPUs (AMD EPYC).", "a search for a fragment's poses among spectators with the learned potential PET-MAD (159 atoms): 858 s on 16 vCPUs (Intel Xeon).", "rev-vdW-DF2 search for a saddle and its ends in our DFT code, with the learned potential PET-MAD choosing the steps (159 atoms): 14,413 s on 16 vCPUs (Intel Xeon).", "r²SCAN+rVV10 single point on a slab in our DFT code, with a search for lower electronic states, 2 runs (124 to 159 atoms): 498 to 1,275 s each on 16 vCPUs (AMD EPYC, Intel Xeon).", "optB88-vdW single point on a slab in our DFT code, with a search for lower electronic states, 2 runs (124 to 159 atoms): 215 to 260 s each on 16 vCPUs (Intel Xeon).", "RPBE single point on a slab in our DFT code, with a search for lower electronic states, 2 runs (124 to 159 atoms): 228 to 463 s each on 16 vCPUs (Intel Xeon).", "rev-vdW-DF2 relaxation of a held top in our DFT code, with the learned potential PET-MAD choosing the steps (159 atoms): 402 s on 16 vCPUs (Intel Xeon).", "a run of our DFT code that needed more memory (159 atoms): 539 s on 16 vCPUs (Intel Xeon).", "rev-vdW-DF2 single point on a slab in our DFT code, with a search for lower electronic states (159 atoms): 452 s on 32 vCPUs (AMD EPYC).", "rev-vdW-DF2 force constants of an adsorbate by finite differences in our DFT code, 6 runs (159 atoms): 1,453 to 6,322 s each on 16 vCPUs (AMD EPYC, Intel Xeon)."]}